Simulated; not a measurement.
{"formula": "CsRbWF6", "space_group": "P-31c", "property": "magnetic ordering temperature, exchange couplings and magnons", "method": {"name": "r²SCAN+U (U = 3 eV on W) fit to collinear orders' energies, with a classical Monte Carlo", "program": "The DFT code and UppASD 6.0.2", "known_error": "On oxides and fluorides with a U it was mostly too low, and came within a quarter of the measured ordering temperature for 7 of 9 in our first test but only 1 of 11 in a second, where it gave 0.1 to 2 times the measured one, and it was far too high for a ferromagnetic iodide."}, "notes": ["These values belong to the calculated collinear order, which may well not be the real one, and another order would have others.", "The couplings are from the energies of collinear orders, with the relaxed crystal held. 10 runs were made, in cells of up to 36 atoms. The k-meshes have 12 to 24 points.", "The values leave out spin–orbit coupling.", "The remaining notes are on the crystal's structure and ground state.", "The gap in r²SCAN+U may be too narrow, but a U on Mo or W can also open a gap in a crystal that is really a metal.", "The magnetic orders were compared without spin–orbit coupling, which is strong on W, and can change which is lowest.", "r²SCAN+U can choose the wrong magnetic order, or give one to a crystal that really has none."], "caution": "The crystal's structure or ground state is in some doubt; see the notes after the results.", "values": {"curie_temperature_K": null}, "structure": {"cell": {"a": 6.647, "c": 10.834}, "sites": [["Cs", "2b", 0, 0, 0], ["Rb", "2c", "1/3", "2/3", 0.25], ["W", "2d", "2/3", "1/3", 0.25], ["F", "12i", 0.0893, 0.4239, 0.6441]], "relaxed_in": "r²SCAN+U (U = 3 eV on W)", "starting_structure": "a calculated one from the Alexandria database"}, "ground_state": {"method": "r²SCAN+U", "program": "dft", "energy_above_hull_meV_per_atom": 52, "magnetic_order": "ferromagnetic", "kind_of_order_is_decided_in_this_method": false}, "notes_on_the_results": {"notes": ["They are fitted to E = −Σ J e·e over pairs of unit vectors, so a positive J favours parallel spins. There are 3 couplings, out to 9.4 Å, which take in those of longer bonds. The fit misses the energies by 0.00 meV per spin, where those energies span 0.03 meV per spin. The spins are W 2.0 μB, by the orders' net moments.", "No coupling reaches 0.01 meV, so its spins are as good as free, and there are no values.", "The remaining notes are on the crystal's structure and ground state.", "The magnetic order is undecided, since the lowest states are too close to rank with confidence.", "The gap depends on the order: in r²SCAN+U and on the same k-points, another state, with opposed spins and no net moment, has a gap that is 0.06 eV wider."]}, "run_times": {"this_property": ["r²SCAN+U single point, 3 runs (spin-polarised): from 20 s (18 atoms, 24 k-points) to 39 s (36 atoms, 12 k-points) on 4 vCPUs (Intel Xeon), summing to 88 s.", "r²SCAN+U single point, 7 runs (36 atoms, 12 k-points, spin-polarised): 14 to 62 s each on 16 vCPUs (Intel Xeon), summing to 3.7 min.", "Together these used 65 vCPU-minutes."]}}